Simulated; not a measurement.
{"material": "A free film of tetragonal (P4₂/nmc) Hf0.5Zr0.5O2 with (110) faces, 4 layers of cations thick, at its crystal's own lattice, with 2 × (H2O taken up) on each face of the cell", "series": ["A free film of tetragonal (P4₂/nmc) Hf0.5Zr0.5O2 with (110) faces, 4 layers of cations thick, at its crystal's own lattice, with both faces ended alike. What changes is the ending.", "A free film of tetragonal (P4₂/nmc) Hf0.5Zr0.5O2 with (110) faces, at its crystal's own lattice, with 2 × (H2O taken up) on each face of the cell. What changes is the thickness.", "A free film of a compound in the phase tetragonal (P4₂/nmc) with (110) faces, 4 layers of cations thick, at its crystal's own lattice, with 2 × (H2O taken up) on each face of the cell. What changes is the compound.", "A free film of Hf0.5Zr0.5O2 with faces that come from the fluorite cube's {100}, 4 layers of cations thick, at its crystal's own lattice, with 2 × (H2O taken up) on each face of the cell. What changes is the phase and its face."], "method": "Plane-wave PAW DFT in VASP 6.6.1, with static nuclei and a 600 eV cutoff, on a neutral periodic film of Hf4Zr4O20H8 with 14 Å of vacuum and a dipole correction. It was cut from the crystal's r²SCAN+rVV10 structure (indexed on a cell of 3.580, 3.580 and 5.181 Å at 90.0°, 90.0° and 90.0°), with a face of 5.062 × 5.181 Å at 90.0°. Hf and Zr fill alternate planes, which cross the film. Energies are on a 2×2 k-mesh that is shifted off Γ. Levels are on a 2×2 one with Γ, which can miss a band's edge, and so are HSE06's energies, as differences from r²SCAN+rVV10's. One-shot HSE06 is HSE06's energy and levels on r²SCAN+rVV10's orbitals, without self-consistency. There is no vibrational energy, substrate or electrode. The learned potential PET-MAD, with an electrostatic term of ours, relaxed 543 arrangements of a face on 1 cut of the crystal, with the inside held, and then 20 whole films. It also relaxed 1 start made from the forms that like films take at another thickness or strain, in a smaller cell or in a like compound, or from its own with Hf and Zr exchanged. With steps from PET-MAD, r²SCAN+rVV10 relaxed 1 structure. No larger cell was searched, and no other phase unless this film or a like one fell into it. Every atom was free, with no symmetry. The other functionals' values are single points on that structure and on its crystal's. By our own marks, a film keeps its phase if at most a twentieth of its middle layers' bonds break, as few are new, and as vectors they lie within 0.3 Å of the crystal's on average, and keep 40% of the differences between their lengths. A bond that moves by over 1.2 Å counts as broken.", "known_errors": ["r²SCAN+rVV10's adsorption energies of water, with no vibrations, against 10 heats measured on oxides' powders: 39% off on average (our mark is 25%), and 10 are too large in size; the changes between them are 59% off (mark 50%), and 26 of 33 go the right way. This missed our marks.", "r²SCAN+rVV10's adsorption energies of water and ammonia, with no vibrations, against 6 from thermal desorption off single faces of TiO2 and MgO: 24% off on average (our mark is 25%), and 5 are too large in size; the changes between them are 40% off (mark 50%), and 6 of 6 go the right way. This met our marks.", "r²SCAN+rVV10's surface energies with water, against 7 measured on powders: 62% off on average (our mark is 25%), and 0 are too large in size; the changes between them are 92% off (mark 50%), and 13 of 17 go the right way. This missed our marks.", "The crystals' ionisation energies in HSE06, one-shot or self-consistent, against 9 from photoemission on oxides and GaN: 7% off on average (our mark is 10%), and 3 are too large in size; the changes between them are 71% off (mark 50%), and 24 of 27 go the right way. This missed our marks.", "A search with twice the effort, from another seed, found a lower form, by over 0.02 J/m², in 3 of 34 films with an ending or moved ions that keep their phase. The largest gain was 0.09 J/m², or 8% of their mean surface energy.", "The records give the forms so found, but a film with no such start may have missed as much.", "With hydrogen on the faces, the levels depend on which of several nearly tied arrangements is lowest. In 33 of our first 94 watered films with several forms, those within 0.1 eV of each other differed by over 0.5 eV in the vacuum's step, and by up to 1.9 eV, or 30% of an ionisation energy.", "In PBEsol, Quantum ESPRESSO's energies for each area differ from VASP's by 1.1% on average, in 82 of our bare films.", "On average over the 306 of our bare Hf0.5Zr0.5O2 films that had both, one-shot HSE06 differs from self-consistent HSE06 by 0.2% in the energy for each area, +0.05 eV (+0.6%) in the ionisation energy and +0.13 eV (+2.4%) in the gap."], "doubts": ["Some of these results are doubtful; see the notes after them."], "thickness_at_the_crystal's_density_nm": 1.01, "r²SCAN+rVV10_phase": "Of the 48 bonds that its middle has as cut, it has broken 0, and it has made 0 new. As vectors they lie 0.07 Å from the crystal's, and have 96% of the differences between their lengths. The coordination there is 6.4. So it keeps its phase.", "energies": {"about": "The film's energy over that of its crystal and the gases, for the area of its two faces, so it's their mean. The cell takes up 4 H2O, as free molecules at 0 K.", "surface_energy_J_per_m2": {"r²SCAN+rVV10": -0.237, "r²SCAN": -0.269, "PBEsol": -0.308, "LDA": -0.649, "one-shot HSE06": -0.123, "HSE06": -0.127}, "the_compound's_usual_phase": "monoclinic (P2₁/c)", "the_film's_energy_over_that_phase's_crystal_and_the_gases_meV_per_cation": {"r²SCAN+rVV10": -2.2, "r²SCAN": 4.2, "PBEsol": -19.3, "LDA": -181.0, "one-shot HSE06": 75.7, "HSE06": 72.8}, "its_own_crystal's_part_of_that_meV_per_cation": {"r²SCAN+rVV10": 94.9, "r²SCAN": 114.1, "PBEsol": 106.6, "LDA": 84.7, "one-shot HSE06": 125.9, "HSE06": 124.8}, "coverage": "7.63 × (H2O taken up) per nm²", "energy_of_the_change_from_the_bare_film_eV": {"for": "each (H2O taken up)", "r²SCAN+rVV10": -2.163, "r²SCAN": -1.968, "PBEsol": -1.943, "LDA": -2.487, "one-shot HSE06": -1.76, "HSE06": -1.761, "methods_agree_on_the_sign": "yes"}}, "r²SCAN+rVV10_stress": {"about": "The film's stress beyond its crystal's, as the mean of its two faces. It's positive where a face would shrink, and x is along the cell's first axis.", "surface_stress_N_per_m": {"xx": -0.85, "yy": 0.12, "xy": 0.01}}, "levels_eV": {"the_top's_vacuum_over_the_bottom's": {"r²SCAN+rVV10": 0.0, "r²SCAN": 0.0, "PBEsol": 0.0, "LDA": 0.0, "HSE06": 0.0}, "about_the_edges": "Against the vacuum beside each face. The film's own edges are its last filled and first empty levels, wherever in the film they lie. The crystal's edges are those of the bulk, placed by the mean potential at the middle layers' cations, so they leave out surface states and confinement.", "the_film's_own_edges": {"r²SCAN+rVV10": {"top": {"ionisation_energy": 5.9, "electron_affinity": 1.01}, "bottom": {"ionisation_energy": 5.9, "electron_affinity": 1.01}, "gap": 4.89}, "one-shot HSE06": {"top": {"ionisation_energy": 6.66, "electron_affinity": 0.52}, "bottom": {"ionisation_energy": 6.66, "electron_affinity": 0.52}, "gap": 6.14}, "HSE06": {"top": {"ionisation_energy": 6.63, "electron_affinity": 0.75}, "bottom": {"ionisation_energy": 6.63, "electron_affinity": 0.75}, "gap": 5.89}}, "the_crystal's_edges": {"r²SCAN+rVV10": {"top": {"ionisation_energy": 5.91, "electron_affinity": 1.1}, "bottom": {"ionisation_energy": 5.91, "electron_affinity": 1.1}, "gap": 4.81}, "one-shot HSE06": {"top": {"ionisation_energy": 6.62, "electron_affinity": 0.59}, "bottom": {"ionisation_energy": 6.62, "electron_affinity": 0.59}, "gap": 6.03}, "HSE06": {"top": {"ionisation_energy": 6.61, "electron_affinity": 0.67}, "bottom": {"ionisation_energy": 6.61, "electron_affinity": 0.67}, "gap": 5.94}}, "change_in_the_crystal's_ionisation_energy_from_the_bare_film_as_the_faces'_mean": {"r²SCAN+rVV10": -2.41, "one-shot HSE06": -2.41, "HSE06": -2.44, "methods_agree_on_the_sign": "yes"}}, "r²SCAN+rVV10_structure": {"about": "Coordinations are Hoppe's effective ones, with their weighted bond lengths. An anion's charge is Bader's, with its hydrogens'. A face's anions are those down to 1.2 Å under its outer layer of cations.", "space_group_within_0.05_A": "P2", "its_cut_leaves_two_like_faces": true, "the_crystal": {"coordination": 6.7, "bond_A": 2.15, "bader_charge_e": 2.68, "anions": ["8 O on 4 cations at 2.22 Å, -1.34 e"]}, "layers_of_cations_from_the_top": {"coordination": [7.6, 6.4, 6.4, 7.6], "bond_A": [2.191, 2.134, 2.134, 2.191], "bader_charge_e": [2.71, 2.67, 2.67, 2.71]}, "spacings_between_them_A": [2.533, 2.521, 2.533], "their_changes_from_the_crystal's_percent": [0.1, -0.4, 0.1], "each_face's_anions_and_any_foreign_ones_inside": {"top": ["4 OH on 2 cations at 2.22 Å, -0.68 e"], "bottom": ["4 OH on 2 cations at 2.22 Å, -0.68 e"]}, "cell_A": [[5.062, 0.0, 0.0], [0.0, 5.181, 0.0], [0.0, 0.0, 25.7]], "fractional_positions": {"H": "0.2493 0.7328 0.7279; 0.2678 0.2374 0.7273; 0.9501 0.4626 0.6997; 0.5552 0.9622 0.6991; 0.9480 0.9624 0.3010; 0.5531 0.4628 0.3004; 0.2353 0.2375 0.2727; 0.2539 0.7328 0.2721", "O": "0.1921 0.6645 0.6950; 0.3204 0.1686 0.6942; 0.8182 0.3286 0.6911; 0.6853 0.8255 0.6909; 0.2699 0.7928 0.6008; 0.2379 0.2961 0.6001; 0.7360 0.2020 0.5985; 0.7712 0.6987 0.5984; 0.2515 0.1965 0.5000; 0.7516 0.7907 0.5000; 0.7516 0.2939 0.5000; 0.2515 0.6938 0.5000; 0.7320 0.6989 0.4016; 0.7671 0.2021 0.4015; 0.2653 0.2963 0.4000; 0.2333 0.7930 0.3992; 0.8179 0.8257 0.3092; 0.6849 0.3288 0.3089; 0.1827 0.1689 0.3059; 0.3110 0.6647 0.3050", "Zr": "0.9959 0.9997 0.6477; 0.5015 0.9931 0.5493; 0.0016 0.9931 0.4508; 0.5072 0.9999 0.3523", "Hf": "0.5103 0.5002 0.6476; 0.0028 0.4921 0.5488; 0.5005 0.4921 0.4512; 0.9928 0.5004 0.3525"}}, "notes_on_the_results": {"doubts": ["The bare film keeps this phase only while its symmetry is held, and the ending's energy counts from that held film."]}, "run_times": ["a crystal's r²SCAN+rVV10 relaxation in VASP, with steps from PET-MAD, 2 runs (12 atoms): 246 to 255 s each on 16 vCPUs (AMD EPYC).", "a search of the faces with the learned potential PET-MAD, 5 runs (24 to 36 atoms): 160 to 360 s each on 16 vCPUs (AMD EPYC, Intel Xeon).", "a film's r²SCAN+rVV10 relaxation in VASP, with steps from PET-MAD, 4 runs (24 to 36 atoms): 256 to 1,556 s each on 16 vCPUs (AMD EPYC, Intel Xeon).", "relaxations with the learned potential PET-MAD, 4 runs (24 to 36 atoms): 44 to 73 s each on 8 vCPUs (AMD EPYC, Intel Xeon).", "a film's single points in VASP, in r²SCAN+rVV10, r²SCAN, PBEsol and the LDA, with Bader's charges by critic2, 2 runs (24 to 36 atoms): 285 to 383 s each on 16 vCPUs (AMD EPYC).", "a film's one-shot HSE06 single point in VASP, after one in r²SCAN+rVV10, 2 runs (24 to 36 atoms): 161 to 218 s each on 16 vCPUs (AMD EPYC).", "a film's HSE06 single point in VASP, after one in r²SCAN+rVV10, 2 runs (24 to 36 atoms): 1,593 to 1,880 s each on 16 vCPUs (AMD EPYC).", "a crystal's single points in VASP, in r²SCAN+rVV10, r²SCAN, PBEsol and the LDA, with Bader's charges by critic2 (12 atoms): 136 s on 8 vCPUs (Intel Xeon).", "a crystal's one-shot HSE06 single point in VASP, after one in r²SCAN+rVV10, 3 runs (12 atoms): 97 to 210 s each on 8 vCPUs (AMD EPYC).", "a crystal's HSE06 single point in VASP, after one in r²SCAN+rVV10 (12 atoms): 750 s on 16 vCPUs (AMD EPYC).", "a crystal's single points in VASP, in r²SCAN+rVV10, r²SCAN, PBEsol and the LDA, with Bader's charges by critic2, 2 runs (12 atoms): 192 to 322 s each on 16 vCPUs (AMD EPYC).", "a crystal's HSE06 single point in VASP, after one in r²SCAN+rVV10, 2 runs (12 atoms): 929 to 1,123 s each on 32 vCPUs (AMD EPYC).", "a molecule's r²SCAN+rVV10 relaxation in VASP, and its single points in the other functionals (3 atoms): 457 s on 16 vCPUs (AMD EPYC)."]}